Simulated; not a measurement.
{"formula": "Sr3Au2Al7", "space_group": "R-3m", "property": "Mössbauer parameters", "of": {"nucleus": "197Au"}, "method": {"name": "r²SCAN", "program": "dft", "known_error": "Those of linear gold(I) were 11 to 38% too small, and those of square-planar gold(III) up to 1.9 mm/s off, most of all where the measured one is near zero."}, "notes": ["Spin–orbit coupling is left out, which can move the gradients at and beside Au. In our tests it moved some heavy elements' by next to nothing, and Bi's in Bi₂Se₃ by over half.", "The line was fitted to shifts from −1.47 to +2.45 mm/s, so one outside that range may be further off."], "structure": {"cell": {"a": 5.78, "c": 27.023}, "sites": [["Sr", "3a", 0, 0, 0], ["Sr", "6c", 0, 0, 0.1439], ["Au", "6c", 0, 0, 0.3365], ["Al", "3b", 0, 0, 0.5], ["Al", "18h", 0.1633, 0.8367, 0.2548]], "relaxed_in": "r²SCAN", "starting_structure": "a calculated one from the Alexandria database"}, "values": {"sites": {"Au": {"isomer_shift_mm_per_s": null, "quadrupole_splitting_mm_per_s": -1.88, "Vzz_1e21_V_per_m2": -17.7, "asymmetry": 0, "Vzz_axis": "along c"}}}, "ground_state": {"method": "r²SCAN", "program": "dft", "energy_above_hull_meV_per_atom": 61, "magnetic_order": "none"}, "notes_on_the_results": {"notes": ["The parameters are for atoms at rest. Velocities are for the γ ray of 77.3 keV. The splitting has the sign of eQVzz, for the ground level's tabulated quadrupole moment Q of +547 mb (Stone, IAEA, INDC(NDS)-0833, 2021).", "At Au the isomer shift comes out as +4.38 mm/s.", "By Löwdin's projections in the DFT code, Au's d orbitals hold 9.59 electrons, and dxy + dx²−y² − (dxz + dyz)/2 − dz² is +0.09, with z along the axis of Vzz. These counts move charge from anions to cations, so they compare only between sites with like neighbours, and to about 0.03 electron. A positive imbalance makes Vzz more positive, but uneven p orbitals, which aren't counted, often outweigh it.", "The isomer shift is against a source in Pt, from the density at the nucleus by a straight line that is fitted to the measured shifts of 12 sites. It misses those by nearly a fifth of their range, so the shift isn't given as a value."]}, "run_times": {"this_property": ["r²SCAN single point with electric field gradients (12 atoms, 864 k-points): 32 s on 4 vCPUs (Intel Xeon).", "r²SCAN single point with electric field gradients on a coarser k-mesh as a check (12 atoms, 392 k-points): 12 s on 4 vCPUs (Intel Xeon).", "r²SCAN single point (12 atoms, 392 k-points): 21 s on 4 vCPUs (AMD EPYC).", "Together these used 4.3 vCPU-minutes."]}}